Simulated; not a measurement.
{"formula": "Cd4TeSe3", "space_group": "R3m", "property": "spin–orbit splittings at the band edges", "method": {"name": "r²SCAN with spin–orbit coupling", "program": "dft", "known_error": "In our tests on 11 semiconductors with no atom heavier than tellurium, r²SCAN's split-off energies were typically 5% under the measured ones (in Carrier and Wei, arXiv:cond-mat/0403409), while its gaps are usually too narrow, and its spin splittings have had only one test against measurement (Sakano et al., arXiv:1205.3005)."}, "notes": ["The bands, and so the gap, were made self-consistent with spin–orbit coupling, with no atom moved.", "The remaining notes are on the crystal's structure and ground state.", "The ground state's two gaps alone don't show whether spin–orbit coupling has inverted the bands.", "With spin–orbit coupling a gap in r²SCAN+rVV10 is usually too narrow, unless the bands are inverted, so it needn't be nearer the real one than the gap without."], "caution": "Some of these results are doubtful; see the notes after them.", "structure": {"cell": {"a": 4.388, "c": 42.991}, "sites": [["Cd", "3a", 0, 0, 0], ["Cd", "3a", 0, 0, 0.2419], ["Cd", "3a", 0, 0, 0.4943], ["Cd", "3a", 0, 0, 0.747], ["Te", "3a", 0, 0, 0.3074], ["Se", "3a", 0, 0, 0.0612], ["Se", "3a", 0, 0, 0.5559], ["Se", "3a", 0, 0, 0.8085]], "relaxed_in": "r²SCAN+rVV10", "starting_structure": "a calculated one from the Alexandria database"}, "values": {"r²SCAN_gap_without_the_coupling_eV": 0.53, "r²SCAN_gap_with_the_coupling_eV": 0.27, "valence_top_at": "Γ", "conduction_bottom_at": "Γ", "valence_spin_splitting_meV": 0, "valence_spin_splitting_coefficient_α_eV_Å": "under 0.05", "conduction_spin_splitting_meV": 0, "conduction_spin_splitting_coefficient_α_eV_Å": 0.13}, "ground_state": {"method": "r²SCAN+rVV10", "program": "dft", "energy_above_hull_meV_per_atom": 14, "magnetic_order": "none"}, "notes_on_the_results": {"notes": ["In so narrow a gap the coupling may have inverted the bands, which this calculation doesn't check.", "r²SCAN's gap with the coupling, 0.27 eV, is well under HSE06's with spin–orbit coupling, 0.62, which can make the spin splittings many times too large.", "Without the coupling, the valence edge at Γ has three levels within 501 meV. With it, the second pair of levels there lies 405 meV lower than the first, and the third 885 meV lower. The closest fit to one threefold level has a split-off energy of 531 meV, with the reverse of the coupling's sign in p orbitals. That doesn't count as a value, since levels so far apart may be unrelated, and fit by chance.", "Without the coupling, the conduction edge isn't a threefold level that lies clear of the other bands, so it gets no split-off energy.", "Spins at the valence edge: the band's two branches lie within 1 meV of each other. Near Γ they have no splitting that is linear in k, or one with a coefficient under 0.05 eV Å.", "Spins at the conduction edge: the band's two branches lie within 1 meV of each other. Near Γ they part by 2αk, with a linear coefficient α of 0.13 eV Å across [0 0 1] and next to nothing along it. The spins circle round the point at right angles to k, in Rashba's pattern. Their component along any one axis makes up at most 50% of their squared length, with each direction of k weighted by its splitting squared. By the same measure, Rashba's pattern makes up 100%.", "The remaining notes are on the crystal's structure and ground state.", "Another structure of this formula, one from the Materials Project in space group Pmm2, lies 6 meV per atom below the crystal.", "In r²SCAN+rVV10, a gap as narrow as this crystal's is often half the real one, or less."]}, "run_times": {"this_property": ["r²SCAN single point, 2 runs (8 atoms): 10 s (49 k-points) and 12 s (196 k-points) on 4 vCPUs (AMD EPYC).", "r²SCAN single point with band energies, 2 runs (8 atoms, 98 k-points): 12 s (bands at 3 k-points) and 22 s (bands at 59 k-points) on 4 vCPUs (AMD EPYC).", "r²SCAN+SOC single point with band energies (8 atoms, 100 k-points, with a search for the band edges over many further k-points): 31 s on 16 vCPUs (AMD EPYC).", "Together these used 12 vCPU-minutes."]}}